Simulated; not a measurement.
{"formula": "Sr3Ir8B6", "space_group": "Fmmm", "property": "electric field gradients and quadrupole couplings", "method": {"name": "r²SCAN", "program": "dft", "known_error": "These runs use's own PAW data, which differ from the ground state's."}, "notes": ["The gradients are for atoms at rest. Vzz is the tensor's principal value of largest size. A coupling is the size of eQVzz/h, for the isotope's tabulated quadrupole moment Q (Stone, IAEA, INDC(NDS)-0833, 2021). A site's number counts its element's sites in the structure's order.", "Spin–orbit coupling is left out, which can move the gradients at and beside Ir. In our tests it moved some heavy elements' by next to nothing, and Bi's in Bi₂Se₃ by over half."], "caution": "Some of these results are doubtful; see the notes after them.", "structure": {"cell": {"a": 5.607, "b": 10.005, "c": 17.163}, "sites": [["Sr", "4a", 0, 0, 0], ["Sr", "8i", 0, 0, 0.181], ["Ir", "8f", 0.25, 0.25, 0.25], ["Ir", "8i", 0, 0, 0.4131], ["Ir", "16j", 0.25, 0.25, 0.0841], ["B", "8h", 0, 0.3345, 0], ["B", "16m", 0, 0.1628, 0.3296]], "relaxed_in": "r²SCAN", "starting_structure": "a guess, made by putting other elements into another crystal's structure, and relaxing or resizing it with learned potentials"}, "values": {"sites": {"Sr1": {"Vzz_1e21_V_per_m2": 14.7, "asymmetry": 0.08, "isotope": "87Sr", "quadrupole_coupling_size_MHz": 108, "highest_NQR_line_MHz": 18.0}, "Sr2": {"Vzz_1e21_V_per_m2": 8.82, "asymmetry": 0.98, "isotope": "87Sr", "quadrupole_coupling_size_MHz": 65.1, "highest_NQR_line_MHz": 9.94}, "Ir1": {"Vzz_1e21_V_per_m2": 32.8, "asymmetry": 0.06, "Vzz_axis": "along b", "isotope": "191Ir", "quadrupole_coupling_size_MHz": 647, "highest_NQR_line_MHz": 324}, "Ir2": {"Vzz_1e21_V_per_m2": -19.8, "asymmetry": 0.85, "Vzz_axis": "along c", "isotope": "191Ir", "quadrupole_coupling_size_MHz": 391, "highest_NQR_line_MHz": 218}, "Ir3": {"Vzz_1e21_V_per_m2": 14.8, "asymmetry": 0.59, "Vzz_axis": "at 78° to its shortest bond (to B)", "isotope": "191Ir", "quadrupole_coupling_size_MHz": 293, "highest_NQR_line_MHz": 155}, "B1": {"Vzz_1e21_V_per_m2": 0.31, "asymmetry": 0.17, "isotope": "11B", "quadrupole_coupling_size_MHz": 0.302, "highest_NQR_line_MHz": 0.152}, "B2": {"Vzz_1e21_V_per_m2": 0.79, "asymmetry": 0.73, "isotope": "11B", "quadrupole_coupling_size_MHz": 0.778, "highest_NQR_line_MHz": 0.422}}}, "ground_state": {"method": "r²SCAN", "program": "dft", "energy_above_hull_meV_per_atom": 9, "magnetic_order": "none"}, "notes_on_the_results": {"notes": ["By Löwdin's projections in the DFT code, Ir1's d orbitals hold 7.85 electrons, and dxy + dx²−y² − (dxz + dyz)/2 − dz² is −0.41, with z along the axis of Vzz; Ir2's d orbitals hold 7.87 electrons, and dxy + dx²−y² − (dxz + dyz)/2 − dz² is +0.08, with z along the axis of Vzz; Ir3's d orbitals hold 7.88 electrons, and dxy + dx²−y² − (dxz + dyz)/2 − dz² is −0.39, with z along the axis of Vzz. These counts move charge from anions to cations, so they compare only between sites with like neighbours, and to about 0.03 electron. A positive imbalance makes Vzz more positive, but uneven p orbitals, which aren't counted, often outweigh it.", "The gradient at Ir1, Ir2 and Ir3 is less sure than the known error says.", "At Sr1, Sr2, B1 and B2, a coarser mesh of k-points may change the gradient by up to a quarter, or by 0.04 × 10²¹ V/m² where it is small.", "Where the asymmetry is near 1, Vzz's sign and axis say little."]}, "run_times": {"this_property": ["r²SCAN single point with electric field gradients (17 atoms, 768 k-points): 2.5 min on 4 vCPUs (Intel Xeon).", "r²SCAN single point with electric field gradients on a coarser k-mesh as a check (17 atoms, 375 k-points): 94 s on 4 vCPUs (Intel Xeon).", "r²SCAN single point (17 atoms, 375 k-points): 15 s on 16 vCPUs (AMD EPYC).", "Together these used 20 vCPU-minutes."]}}